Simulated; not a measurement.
{"formula": "CaMg(AsO4)F", "space_group": "C2/c", "property": "elastic stiffness", "method": {"name": "r²SCAN, from the stresses under strains of about 1% with the atoms relaxed, at 0 K", "program": "dft", "known_error": "In our tests of r²SCAN on semiconductors and insulators without moments, the bulk modulus was typically 6% from the measured one (167 crystals), and the shear modulus 4%, mostly too high (57)."}, "notes": ["The constants are the independent ones, in Voigt's notation, with x along a and y in the plane of a and b.", "The remaining notes are on the crystal's structure and ground state.", "The gap in r²SCAN is typically 20 to 30% too narrow, by our tests."], "values": {"bulk_modulus_GPa": null, "shear_modulus_GPa": null, "young_modulus_GPa": null, "poisson_ratio": null, "elastically_stable": false, "elastic_constants_GPa": {"C11": 171, "C12": 57.0, "C13": 44.9, "C22": 221, "C23": 59.7, "C33": 144, "C44": 22.9, "C55": 59.5, "C66": 31.2, "C15": 25.3, "C25": -1.2, "C35": -7.7, "C46": 31.7}, "density_g_per_cm3": 3.8}, "measured": ["Measured: density 3.77 g/cm³ (tilasite, measured specific gravity).", "Measured: density 3.77 g/cm³ (tilasite, single crystal)."], "structure": {"cell": {"a": 6.698, "b": 8.944, "c": 7.066, "beta": 113.42}, "sites": [["Ca", "4e", 0, 0.3322, 0.25], ["Mg", "4a", 0, 0, 0], ["As", "4e", 0, 0.6787, 0.25], ["O", "8f", 0.1133, 0.2151, 0.6203], ["O", "8f", 0.179, 0.4379, 0.9231], ["F", "4e", 0, 0.0818, 0.25]], "relaxed_in": "r²SCAN", "starting_structure": "a measured one from the Crystallography Open Database"}, "ground_state": {"method": "r²SCAN", "program": "dft", "energy_above_hull_meV_per_atom": 0, "magnetic_order": "none"}, "notes_on_the_results": {"notes": ["The crystal is mechanically unstable, and has no moduli: a strain in the proportions ε₄ = 1, ε₆ = −0.9 lowers its energy."]}, "run_times": {"this_property": ["r²SCAN relaxation in a fixed cell for the elastic constants, 9 runs (16 atoms, 100 k-points): from 8 s (2 steps) to 50 s (6 steps) on 16 vCPUs, summing to 4.0 min."]}}